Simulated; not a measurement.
{"formula": "Y3CoGa", "space_group": "C2/m", "property": "a calculation that gave no result", "of": {"calculation": "the spins' linear response", "settings": {"transition": "Néel", "functional": "r2SCAN"}}, "method": {"name": "the spins' linear response, for the crystal as relaxed in r²SCAN", "program": "dft"}, "notes": ["The remaining notes are on the crystal's structure and ground state.", "r²SCAN puts the magnetic metals Cr, Fe and Co too low in energy beside many of their compounds, so one that has been made can seem unstable, most of all where that element is among its competing phases.", "r²SCAN can give a metal moments that are too large, or that the real one lacks, and can choose the wrong order."], "structure": {"cell": {"a": 10.065, "b": 6.299, "c": 8.437, "beta": 114.98}, "sites": [["Y", "4i", 0.0087, 0, 0.2286], ["Y", "4i", 0.2997, 0, 0.6634], ["Y", "4i", 0.3128, 0, 0.1432], ["Co", "4g", 0, 0.3213, 0], ["Ga", "4h", 0, 0.2951, 0.5]], "relaxed_in": "r²SCAN", "starting_structure": "a calculated one from the Alexandria database"}, "ground_state": {"method": "r²SCAN", "program": "dft", "energy_above_hull_meV_per_atom": 93, "magnetic_order": "antiferromagnetic"}, "notes_on_the_results": {"notes": ["The calculation in r²SCAN gave no ordering temperature. The response couldn't be completed, as happens where a moment dies on the finer mesh or the state is unstable, so there are no values."]}, "run_times": {"this_calculation": ["r²SCAN single point (20 atoms, 36 k-points, spin-polarised, light settings): 12 s on 16 vCPUs (AMD EPYC).", "r²SCAN single point with exchange couplings, stopped by an error (20 atoms, 200 k-points, spin-polarised): 9.3 min on 32 vCPUs (AMD EPYC).", "Together these used 5.0 vCPU-hours."]}}